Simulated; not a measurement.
{"material": "amorphous SiO₂/largely crystalline HfO₂ with an oxide layer of 50% Ca and 50% Na", "family": "dipole layers between amorphous silica and largely crystalline hafnia", "design": {"dopant": "Na", "codopant": "Ca", "share": 50}, "added_cations_1e14_per_cm2": {"Ca": 3.63, "Na": 3.63}, "method": "Learned potentials made this structure. NEP89 quenched the two films, and PET-MAD relaxed them, and then, with every mass set to 25 u, melted the middle of the stack at 5000 K, held it at 3200 K for 4.5 ps, cooled it to 1400 K in 9 ps and then to 100 K, and relaxed it. r²SCAN at 500 eV (PAW, Γ point, dipole correction) then relaxed it for up to 12 steps, towards 0.12 eV/Å. Atoms tagged 0 stayed where the potentials put them, and those tagged 2 moved as one body. The undoped stacks' and crystalline oxides' values were calculated beforehand in the DFT code, with the same PAW files. A threshold shift is the vacuum step of a blank, which is the same stack with a layer of HfO₂, less this stack's.", "check_against_measurements": "This method missed its check: for six elements, differences between mean shifts were 0.32 V off, where 0.25 was allowed and predicting no change gives 0.44. That supports a large change's direction, and not its size. The other quantities are unchecked. No measured shift was compared for Ca. No measured shift was compared for Na.", "limits": "There is no silicon channel, gate metal or fixed charge, and the layer was put at the interface by hand. The potentials have no explicit long-range electrostatics. PET-MAD's energies favour large dipoles more than r²SCAN's do, so it probably exaggerates differences between layers. The slab's free faces can set its gap. The melt's height is fixed by an assumed volume for each oxide, which the added thickness mostly repeats.", "note": "This is one small glass. Its step scatters from glass to glass by 0.6 to 1.2 V, depending on the layer, so only the mean of many is a prediction. A state's shares are as the DFT code divides it among the atoms, and another division would give other shares.", "zero_of_the_shifts": "The blank only adds HfO₂ to HfO₂, which should shift nothing, yet its vacuum step lies 0.26 ± 0.05 V from that of the stack with no layer, for an unknown cause. So the zero of these shifts is unsure by about that much, and those from the blank were mostly more negative than the measured ones.", "threshold_shift_of_all_cells_V": {"mean": -1.185, "standard_error": 0.087, "cells": 128, "mean_from_the_stack_with_no_layer": -0.92}, "r2SCAN": {"vacuum_step_hafnia_less_silica_eV": 1.653, "slab_gap_eV": 2.13, "highest_filled_state_shares": {"O": 0.95, "Si": 0.0, "Hf": 0.03, "Na": 0.02, "Ca": 0.0}, "lowest_empty_state_shares": {"O": 0.65, "Si": 0.27, "Hf": 0.0, "Na": 0.08, "Ca": 0.0}, "threshold_shift_V": -3.246, "largest_force_left_eV_per_angstrom": 0.11, "dopants": {"Ca": {"effective_coordination_number": 4.54, "oxygen_bond_angstrom": 2.305, "share_of_its_oxygens_on_Si": 0.4, "share_of_its_oxygens_on_Hf": 0.67}, "Na": {"effective_coordination_number": 4.12, "oxygen_bond_angstrom": 2.35, "share_of_its_oxygens_on_Si": 0.57, "share_of_its_oxygens_on_Hf": 0.57}}, "Si_O_Si_bridges": 44, "oxygens_on_one_Si": 8, "O_O_bonds": 0}, "structure_from_the_learned_potentials": {"cell_angstrom": [10.5, 10.5, 28.0], "elements": "O O O Si O Si O Si O O O Si Si O Si O Si O O Si O O O Si Si O O O Si Si O Si O Si O Si O Si O Si O O Si O Si O O O O Si O O O O O O O O O O Si O Si O Si O O O O O Si O O O O O Hf O Hf Hf Hf Hf O O O O Hf O O Hf O O Hf O O Hf O O Hf O O O Hf O O O O Hf O Hf Hf O O O Hf O Hf O Hf O Hf O O Hf O O O O O O O O O O Hf Hf O Hf O Hf O O Hf O Na Na Ca Na O Ca Ca O O O Na O O Ca", "tags": "00010110010111000001011011011100011010101001101101001010110000110101000111112111221121212222221222112111212122122211121211122221211211212212211211111111111111", "positions_angstrom": [[5.747, 2.725, 7.451], [1.735, 3.892, 5.483], [0.318, 4.396, 7.629], [6.166, 3.202, 8.969], [6.294, 5.914, 7.311], [4.702, 4.315, 11.3], [1.196, 3.934, 10.0], [0.259, 4.372, 6.002], [9.318, 0.576, 5.221], [8.058, 5.952, 12.381], [5.131, 6.697, 5.216], [9.679, 9.578, 10.528], [0.404, 5.043, 9.119], [1.39, 2.65, 12.432], [8.843, 1.992, 5.881], [10.344, 5.91, 5.598], [7.461, 5.685, 8.413], [9.013, 8.357, 5.861], [1.593, 8.544, 7.585], [6.894, 8.152, 10.227], [6.5, 4.325, 5.26], [5.692, 8.991, 9.482], [9.886, 9.619, 12.079], [5.953, 2.95, 5.862], [1.539, 7.979, 9.09], [6.587, 8.024, 11.787], [3.918, 0.04, 8.448], [9.51, 5.351, 9.985], [9.121, 4.971, 11.563], [4.214, 8.939, 8.792], [9.634, 3.344, 5.391], [9.035, 6.769, 6.063], [1.346, 0.962, 8.253], [1.522, 3.955, 11.599], [8.344, 3.534, 11.555], [6.416, 5.857, 5.682], [0.334, 8.664, 9.865], [2.049, 9.017, 6.102], [6.691, 2.063, 10.04], [10.226, 0.905, 8.284], [7.069, 6.66, 9.633], [4.352, 7.884, 7.554], [3.193, 3.701, 6.211], [1.305, 6.387, 9.066], [6.459, 6.572, 12.533], [0.735, 9.336, 5.245], [3.004, 8.376, 9.726], [5.434, 5.704, 11.614], [9.304, 1.963, 7.45], [7.06, 2.474, 11.678], [8.743, 6.346, 7.636], [9.842, 10.011, 7.557], [1.912, 2.34, 15.643], [4.4, 3.028, 5.298], [8.209, 9.063, 9.966], [3.531, 5.275, 6.692], [4.933, 3.973, 9.695], [3.123, 4.458, 11.691], [7.236, 1.981, 5.546], [2.794, 10.474, 6.21], [9.833, 9.723, 5.957], [7.792, 6.409, 5.108], [0.74, 1.217, 15.431], [9.858, 1.948, 14.876], [3.943, 6.858, 6.318], [9.738, 0.634, 9.827], [7.516, 4.09, 8.73], [0.166, 4.914, 12.216], [2.828, 7.73, 5.504], [3.059, 2.506, 7.333], [2.815, 0.906, 7.562], [7.549, 1.343, 12.654], [2.282, 2.716, 19.175], [7.707, 5.246, 17.217], [0.342, 5.15, 17.107], [0.374, 7.969, 17.145], [0.515, 5.562, 22.462], [4.367, 7.558, 16.992], [9.262, 4.01, 17.769], [0.61, 1.216, 18.78], [2.266, 8.226, 21.357], [7.514, 5.563, 22.462], [9.323, 5.458, 19.156], [2.314, 0.206, 18.763], [7.515, 6.815, 20.879], [7.355, 0.016, 17.076], [9.264, 8.226, 21.36], [5.842, 2.702, 19.201], [7.512, 4.091, 21.074], [5.761, 2.975, 21.364], [0.513, 9.341, 21.075], [9.263, 4.415, 22.889], [7.516, 0.31, 22.468], [7.512, 1.564, 20.887], [4.309, 10.465, 17.054], [0.514, 0.309, 22.469], [5.769, 9.663, 22.89], [2.264, 4.413, 22.892], [2.102, 3.805, 17.233], [0.342, 2.723, 17.5], [7.517, 9.344, 21.071], [5.792, 0.182, 19.126], [7.576, 6.614, 18.778], [7.577, 2.695, 17.161], [5.759, 1.607, 22.841], [7.477, 7.977, 17.273], [2.262, 6.855, 22.83], [0.553, 6.639, 18.632], [5.764, 6.858, 22.832], [4.013, 5.562, 22.46], [3.989, 6.457, 15.281], [4.011, 4.089, 21.072], [9.262, 9.661, 22.893], [9.266, 1.605, 22.841], [4.012, 1.351, 18.679], [9.251, 7.95, 19.171], [5.809, 9.316, 17.664], [2.262, 1.603, 22.843], [9.251, 9.204, 17.268], [5.762, 4.417, 22.886], [5.932, 3.989, 17.424], [5.74, 7.988, 19.254], [4.087, 2.915, 17.287], [2.262, 2.972, 21.367], [0.514, 6.814, 20.877], [4.014, 6.815, 20.877], [2.267, 9.66, 22.888], [5.606, 3.186, 12.105], [9.266, 6.856, 22.834], [9.305, 0.185, 18.768], [2.297, 7.88, 19.187], [0.514, 1.562, 20.885], [5.664, 5.472, 18.77], [0.478, 0.241, 16.772], [9.262, 2.974, 21.366], [3.979, 6.678, 18.832], [4.011, 1.564, 20.885], [5.767, 8.226, 21.358], [1.157, 0.199, 14.242], [4.016, 0.31, 22.468], [4.019, 9.342, 21.074], [9.105, 2.713, 19.317], [7.519, 1.344, 18.754], [0.514, 4.089, 21.075], [0.753, 4.053, 14.5], [3.917, 2.959, 14.848], [0.483, 8.663, 14.147], [7.488, 6.652, 15.474], [5.339, 4.864, 15.787], [10.207, 1.273, 12.69], [7.961, 0.742, 14.99], [9.068, 9.266, 15.277], [2.596, 7.759, 14.815], [5.818, 6.768, 13.971], [7.186, 0.254, 8.778], [2.467, 5.432, 18.489], [2.718, 4.954, 15.587], [2.385, 9.188, 16.925]]}, "structure_after_r2SCAN": {"cell_angstrom": [10.5, 10.5, 28.0], "elements": "O O O Si O Si O Si O O O Si Si O Si O Si O O Si O O O Si Si O O O Si Si O Si O Si O Si O Si O Si O O Si O Si O O O O Si O O O O O O O O O O Si O Si O Si O O O O O Si O O O O O Hf O Hf Hf Hf Hf O O O O Hf O O Hf O O Hf O O Hf O O Hf O O O Hf O O O O Hf O Hf Hf O O O Hf O Hf O Hf O Hf O O Hf O O O O O O O O O O Hf Hf O Hf O Hf O O Hf O Na Na Ca Na O Ca Ca O O O Na O O Ca", "tags": "00010110010111000001011011011100011010101001101101001010110000110101000111112111221121212222221222112111212122122211121211122221211211212212211211111111111111", "positions_angstrom": [[5.747, 2.725, 7.451], [1.735, 3.892, 5.483], [0.318, 4.396, 7.629], [6.19, 3.173, 8.98], [6.294, 5.914, 7.311], [4.773, 4.258, 11.307], [1.324, 3.921, 9.939], [0.259, 4.372, 6.002], [9.318, 0.576, 5.221], [8.197, 5.889, 12.32], [5.131, 6.697, 5.216], [9.621, 9.537, 10.483], [0.477, 5.018, 9.119], [1.506, 2.499, 12.264], [8.843, 1.992, 5.881], [10.344, 5.91, 5.598], [7.461, 5.685, 8.413], [9.013, 8.357, 5.861], [1.593, 8.544, 7.585], [6.888, 8.135, 10.232], [6.5, 4.325, 5.26], [5.65, 8.954, 9.519], [9.768, 9.504, 12.023], [5.953, 2.95, 5.862], [1.521, 7.97, 9.088], [6.663, 7.959, 11.794], [3.918, 0.04, 8.448], [9.586, 5.298, 9.961], [9.224, 4.874, 11.532], [4.19, 8.932, 8.81], [9.634, 3.344, 5.391], [9.035, 6.769, 6.063], [1.346, 0.962, 8.253], [1.617, 3.866, 11.55], [8.392, 3.479, 11.485], [6.416, 5.857, 5.682], [0.277, 8.62, 9.808], [2.049, 9.017, 6.102], [6.738, 2.018, 10.007], [10.226, 0.905, 8.284], [7.074, 6.654, 9.62], [4.352, 7.884, 7.554], [3.193, 3.701, 6.211], [1.35, 6.376, 9.024], [6.613, 6.475, 12.494], [0.735, 9.336, 5.245], [2.972, 8.383, 9.729], [5.545, 5.634, 11.584], [9.304, 1.963, 7.45], [7.138, 2.4, 11.668], [8.743, 6.346, 7.636], [9.842, 10.011, 7.557], [2.327, 1.883, 15.406], [4.4, 3.028, 5.298], [8.163, 9.06, 9.858], [3.531, 5.275, 6.692], [4.951, 3.928, 9.691], [3.198, 4.417, 11.693], [7.236, 1.981, 5.546], [2.794, 10.474, 6.21], [9.833, 9.723, 5.957], [7.792, 6.409, 5.108], [1.154, 0.763, 15.247], [10.231, 1.551, 14.849], [3.943, 6.858, 6.318], [9.743, 0.609, 9.812], [7.516, 4.09, 8.73], [0.265, 4.788, 12.169], [2.828, 7.73, 5.504], [3.059, 2.506, 7.333], [2.815, 0.906, 7.562], [7.632, 1.268, 12.628], [2.732, 2.11, 18.982], [8.104, 4.612, 17.054], [0.724, 4.562, 16.865], [0.732, 7.4, 16.925], [0.924, 4.94, 22.272], [4.718, 7.01, 16.868], [9.678, 3.396, 17.562], [1.042, 0.609, 18.605], [2.675, 7.604, 21.168], [7.922, 4.941, 22.272], [9.744, 4.843, 18.946], [2.738, -0.397, 18.661], [7.924, 6.193, 20.689], [7.72, -0.593, 16.948], [9.673, 7.604, 21.171], [6.26, 2.095, 18.981], [7.921, 3.469, 20.885], [6.17, 2.353, 21.175], [0.922, 8.719, 20.885], [9.671, 3.793, 22.7], [7.924, -0.312, 22.278], [7.921, 0.942, 20.697], [4.708, 9.892, 16.908], [0.923, -0.313, 22.279], [6.178, 9.041, 22.7], [2.673, 3.791, 22.702], [2.538, 3.213, 17.077], [0.798, 2.14, 17.36], [7.926, 8.722, 20.881], [6.185, -0.44, 18.986], [7.974, 5.996, 18.594], [7.959, 2.054, 16.906], [6.168, 0.985, 22.651], [7.853, 7.345, 17.059], [2.671, 6.233, 22.64], [0.934, 6.048, 18.421], [6.173, 6.236, 22.642], [4.422, 4.94, 22.271], [4.306, 5.997, 15.161], [4.419, 3.467, 20.882], [9.671, 9.039, 22.703], [9.674, 0.983, 22.651], [4.435, 0.762, 18.513], [9.632, 7.332, 18.972], [6.184, 8.711, 17.516], [2.67, 0.981, 22.653], [9.572, 8.598, 17.097], [6.17, 3.795, 22.697], [6.325, 3.392, 17.184], [6.157, 7.352, 19.07], [4.502, 2.337, 17.073], [2.671, 2.35, 21.177], [0.922, 6.192, 20.687], [4.423, 6.193, 20.687], [2.675, 9.038, 22.698], [5.673, 3.11, 12.078], [9.675, 6.234, 22.644], [9.736, -0.406, 18.521], [2.677, 7.276, 18.987], [0.923, 0.94, 20.695], [6.031, 4.854, 18.529], [1.044, -0.298, 16.527], [9.671, 2.352, 21.176], [4.367, 6.048, 18.677], [4.42, 0.942, 20.695], [6.176, 7.604, 21.168], [1.43, -0.146, 13.924], [4.425, -0.312, 22.278], [4.427, 8.72, 20.884], [9.487, 2.104, 19.106], [7.904, 0.746, 18.582], [0.923, 3.467, 20.885], [1.086, 3.729, 14.536], [4.338, 2.578, 14.656], [0.878, 8.277, 14.215], [7.639, 5.87, 15.34], [5.792, 4.329, 15.535], [10.45, 1.02, 12.665], [8.296, 0.389, 14.998], [9.446, 8.886, 15.149], [2.938, 7.281, 14.686], [6.042, 6.562, 13.958], [7.105, 0.22, 8.764], [2.836, 4.838, 18.323], [3.127, 4.452, 15.456], [2.786, 8.609, 16.918]]}, "run_times": ["melt and quench of 2 cells with the learned potential PET-MAD, 64 runs (158 atoms): 2,185 to 5,118 s each on 4 vCPUs (AMD EPYC, Intel Xeon).", "r²SCAN relaxation, 128 runs (158 atoms): 114 to 1,376 s each on 16 vCPUs (AMD EPYC, Intel Xeon).", "HSE06 single point, 4 runs (158 atoms): 381 to 628 s each on 16 vCPUs (AMD EPYC)."]}